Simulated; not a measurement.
{"formula": "CuSbS2", "space_group": "Pnma", "property": "point defect", "of": {"defect": "S vacancy", "site": ["S", "4c", 0.1216, 0.25, 0.3224]}, "method": {"name": "HSE06 supercell at one k-point, with the atoms held where r²SCAN+rVV10 left them after a search in PBEsol, and corrected for its size", "program": "VASP 6.6.1, with our DFT code for the band gap and the permittivities, and pydefect 0.10.1 for the correction", "known_error": "Seven anion vacancies' levels were 0.5 eV from measured ones on average."}, "notes": ["VASP then ran HSE06 on three of the defect's structures and on the perfect cell, with the atoms held. Those are the states that were stable in r²SCAN or might become so, and the hybrid hasn't tested any other charge. The valence-band top is the perfect cell's highest level, moved by r²SCAN's step from its k-point to the true top, and the gap of 1.6 eV is HSE06's by our DFT code. These values leave out spin–orbit coupling, which hardly changes the ground state's gap.", "The remaining notes are on the crystal's structure and ground state.", "r²SCAN+rVV10 puts Cu's and Ag's filled d levels too high, so such a compound's gap is typically 0.6 to 1.1 eV too narrow, and can close."], "caution": "Some of these results are doubtful; see the notes after them.", "values": {"host_band_gap_eV": 1.62, "stable_charges": [2, 0], "further_charges_may_be_stable": true, "transition_levels": [{"charges": "+2/0", "above_valence_band_eV": 0.51, "below_conduction_band_eV": 1.11}]}, "structure": {"cell": {"a": 6.045, "b": 3.772, "c": 14.41}, "sites": [["Cu", "4c", 0.2458, 0.25, 0.1736], ["Sb", "4c", 0.2738, 0.25, 0.9364], ["S", "4c", 0.1216, 0.25, 0.3224], ["S", "4c", 0.378, 0.25, 0.5986]], "relaxed_in": "r²SCAN+rVV10", "starting_structure": "a measured one from the Crystallography Open Database"}, "ground_state": {"method": "r²SCAN+rVV10", "program": "our DFT code", "energy_above_hull_meV_per_atom": 2, "magnetic_order": "none"}, "notes_on_the_results": {"notes": ["Charges from +2 to 0 were calculated, in a supercell of 64 atoms whose images lie 9.7 Å apart. There, at one mean-value k-point, away from Γ, VASP relaxed eight defect structures with PBEsol, and then, with r²SCAN+rVV10, the best at each charge that the defect held. A relaxation stops, often at its first step in the second functional, once it is predicted to gain under 4 meV more in the first or 8 meV in the second, and that gain is counted. One that runs out of steps may have up to 50 meV left. The size correction (after Kumagai and Oba) uses a static permittivity of 15 to 38 by axis. Of two sites it is on the one that is lowest at a charge of +2, by 0.08 eV in PBEsol. Its other charges were started only there, and on another site its levels may differ.", "As the Fermi level rises through the gap, the defect's charge seems to go from +2 to 0. (+2/0) lies 0.51 eV above the valence-band top and 1.11 eV below the conduction-band bottom. It takes more than one electron at once (negative U), and there the charge +1 lies 0.15 eV higher. No negative state was found to be stable in the gap.", "Counting from the valence-band top, the study from r²SCAN+rVV10's energies, in the same gap, has (+2/0) at 0.55 eV.", "At a charge of +2, its 2 nearest Cu (at first 2.27 Å away) move about 0.6 Å outwards, and its 2 nearest Sb (at first 2.58 Å away) move about 0.3 Å outwards. At a charge of 0, its 2 nearest Cu (at first 2.27 Å away) move about 0.55 Å outwards, and its 2 nearest Sb (at first 2.58 Å away) move about 0.3 Å inwards.", "No run was made at a negative charge, since the search stops where PBEsol shows no level of the defect's own for more electrons, so such a state isn't ruled out. Not every starting structure settled in the search for a distortion that traps an electron at a charge of +2, so a lower state at a charge of +1 may have been missed.", "The study in r²SCAN has these doubts, which the hybrid hasn't tested. With the Fermi level at the conduction-band bottom, Sb on S's site and a distant vacancy of Sb together cost 2.6 eV less, so there this vacancy may turn into such a pair. A separate search, for the crystal's doping limits, found this defect lower, with a formation energy at the valence-band top of 4.44 eV at a charge of −2, though perhaps on another site. So a stable charge or a level may be missing or wrong here.", "The remaining notes are on the crystal's structure and ground state.", "Learned potentials relaxed some other structures of this formula and put them higher, and DFT didn't calculate them, so one may still be lower."]}, "run_times": {"this_property": ["Our DFT code, r²SCAN single point, 2 runs (16 atoms): 13 s (30 k-points) and 25 s (120 k-points) on 4 vCPUs (Intel Xeon).", "Our DFT code, r²SCAN single point with band energies (16 atoms, 30 k-points, bands at 56 k-points): 8 s on 16 vCPUs (AMD EPYC).", "Our DFT code, r²SCAN single point with band energies, 5 runs (16 atoms): from 12 s (30 k-points, bands at 15 k-points) to 23 s (30 k-points, bands at 29 k-points) on 4 vCPUs, summing to 89 s.", "Our DFT code, HSE06 single point with band energies (16 atoms, 64 k-points, bands at 4 k-points): 4.4 min on 16 vCPUs (AMD EPYC).", "Our DFT code, r²SCAN DFPT Γ-point phonons, permittivity and Born charges with their ground state (16 atoms, 80 k-points, further k-points of its own for the field's response): 1.9 min on 16 vCPUs (AMD EPYC).", "pydefect, finite-size charge corrections, 9 runs: 2 to 3 s each on 4 vCPUs, summing to 22 s.", "Its runs, timed or not, include those on the perfect crystal, and the semilocal search for the defect's structures."]}}